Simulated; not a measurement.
{"material": "TiSi on AlGaSb₂(110)", "family": "semiconductors under one contact", "design": {"semiconductor": "AlGaSb2", "face": "(110)", "contact": "TiSi"}, "name": "TiSi on AlGaSb₂(110)", "semiconductor": "AlGaSb2", "semiconductor_face": "(110)", "contact": "TiSi", "contact_structure": "FeB type", "contact_space_group": "Pnma", "spin": "none, so any magnetic order is left out", "terminating_element": null, "segregated_element": null, "method": "Periodic cells of alternating semiconductor and contact, each with two interfaces and its own orientation of the contact, which takes the strain. The learned potential PET-MAD chose each cell's endings and arrangement. Our DFT code then relaxed all but the semiconductor's middle in r²SCAN (PAW, 480 eV). A barrier joins r²SCAN's Fermi level to the bulk's HSE06 band edges through the electrostatic potential in that middle, with spin–orbit coupling in the valence edge. It and the interface energy are means of the cell's two interfaces. The interface energy is against the bulk semiconductor and the strained contact, whose strain energy is the learned potential's, at the chemical potentials given, which are in the middle of any range that is left free, and against the pure element for any added atoms. That with no reservoir has each cell at the potentials that favour it least, of those that the two crystals allow with the difference between the two mixed elements held as given. A relaxation has settled once its forces are under 0.12 eV/Å and the next step promises under 0.03 eV, or once they are under 0.35 eV/Å and two steps have gained under 0.03 eV.", "check_against_measurements": {"summary": "The calculated electron barriers were compared with 84 published values, for cleanly laid metals and a few silicides on 16 semiconductors, and their difference between two semiconductors under one contact was 0.42 eV off (root mean square), or 0.38 eV without two partly finished cases. Diamond, SiC, GaN and ZnO were then set aside, as their barriers had been 0.6 to 1.2 eV off in separate checks of changing the contact, and on the other eleven it was 0.30 eV off, against 0.58 eV for predicting none, with barriers that were 0.16 eV too low on average, and nearly 0.4 eV on ZnS, ZnTe and CdTe. The difference between two contacts on one III–V crystal was worse than predicting none, and so was that between two nitrides or other such compounds on Si or Ge. On Ge, counting a later comparison, six of the seven contacts that were calculated under 0.35 eV measure 0.49 to 0.60. The ordered alloys, InAs, GaSb, AlSb, AlP, BP, BAs, BeTe, CdSe, the polar faces of CdS, compound contacts on any of these but Si and Ge, hole barriers, interface energies and the effect of changing the face are unchecked.", "properties": {"electron barrier": {"bar": "missed, with an error in a change of 0.42 eV, against a bar of 0.40 and 1.50 for predicting no change, once two partly finished cases are counted", "least_change_taken_as_resolved": "0.45 eV"}}, "failed": {"a barrier's change between two contacts on one III–V crystal": "an error in a change of 0.22 eV, against a bar of 0.40 and 0.17 for predicting no change", "a barrier's change between two nitrides or other such compounds on Si or Ge": "an error in a change of 0.36 eV, against a bar of 0.40 and 0.26 for predicting no change"}}, "notes": ["every interface is clean and at 0 K; the search lets the outer 3 to 4 Å of each crystal mix, which for a reactive metal can take up most or all of the contact, as that may be only 11 Å thick", "the search is short and can miss the lowest arrangement, and the barriers have no image lowering or band bending", "the k-mesh is shifted to leave out the zone's centre, so states at a band's very edge aren't sampled; a negative barrier means that the Fermi level lies in the band, and its size is rough", "VASP supplied the band edges' small steps from the k-mesh to the true extrema, and the spin–orbit shift", "the two mixed elements' chemical potentials differ as the energies of formation of AlSb and GaSb do, or as nearly as the contact allows", "AlGaSb₂ is an ordered crystal, which stands for the alloy with equal parts", "a parent compound's calculated gap is 0.2 to 0.4 eV too narrow, so this crystal's is probably narrower than the real alloy's"], "electron_barrier_eV": 0.49, "hole_barrier_eV": 0.35, "hse06_band_gap_eV": 0.85, "interface_energy_J_per_m2": 0.98, "interface_energy_with_no_reservoir_J_per_m2": 1.66, "values_are": "means over the cells", "cells_without_a_result": 0, "barrier_standard_error_eV": 0.1, "barrier_standard_error_is": "from the 0.14 eV by which such a contact's cells usually scatter", "chemical_potentials_against_the_elements_eV": {"Al": -0.3, "Ga": -0.23, "Sb": -0.23, "Ti": -0.8, "Si": -0.8}, "cells": [{"contact_face": "(100)", "contact_strains_percent": [0.7, -2.1], "area_angstrom2": 53.6, "formula": "Al12Ga16Sb28Si24Ti30", "electron_barrier_eV": 0.54, "hole_barrier_eV": 0.31, "interface_energy_J_per_m2": 0.94, "k_mesh": [4, 4, 1], "largest_force_eV_per_angstrom": 0.065, "relaxation_settled": true, "thickest_mixed_layer_angstrom": 0.0, "contact_atoms": 54, "contact_atoms_over_3.6_angstrom_from_the_semiconductors": 42, "structure_from_the_learned_potential": {"lattice_angstrom": [[0.0, 6.152, 0.0], [-8.716, 0.0, 0.0], [2.899, -1.026, 44.335]], "species": ["Si", "Si", "Si", "Si", "Si", "Si", "Ti", "Ti", "Ti", "Ti", "Ti", "Ti", "Ga", "Sb", "Ga", "Ga", "Sb", "Sb", "Sb", "Al", "Sb", "Al", "Sb", "Ga", "Ga", "Sb", "Sb", "Al", "Sb", "Al", "Ga", "Sb", "Ga", "Sb", "Sb", "Al", "Sb", "Al", "Ga", "Sb", "Ga", "Sb", "Sb", "Al", "Sb", "Al", "Ga", "Sb", "Ga", "Sb", "Al", "Sb", "Sb", "Al", "Sb", "Ga", "Ga", "Sb", "Al", "Sb", "Al", "Sb", "Sb", "Sb", "Ga", "Ga", "Sb", "Ga", "Ti", "Ti", "Ti", "Ti", "Ti", "Ti", "Si", "Si", "Si", "Si", "Si", "Si", "Ti", "Ti", "Ti", "Ti", "Ti", "Ti", "Si", "Si", "Si", "Si", "Si", "Si", "Ti", "Ti", "Ti", "Ti", "Ti", "Ti", "Si", "Si", "Si", "Si", "Si", "Si", "Ti", "Ti", "Ti", "Ti", "Ti", "Ti"], "cartesian_positions_angstrom": [[-0.876, 2.703, -16.401], [-6.674, 4.759, -16.393], [-3.806, 0.653, -16.385], [-7.297, 2.52, -15.804], [-4.38, 4.569, -15.802], [-1.493, 0.484, -15.791], [-0.061, 4.693, -15.02], [-2.985, 2.613, -14.986], [-5.914, 0.54, -14.912], [-5.939, 3.644, -14.039], [-3.056, 5.758, -14.021], [-0.088, 1.588, -13.995], [-4.393, 1.76, -13.003], [-1.51, 3.86, -12.868], [-7.66, 5.379, -12.696], [-5.111, 5.442, -12.226], [-6.835, 1.808, -11.951], [-1.972, 1.125, -11.859], [-8.664, 4.76, -9.934], [-2.119, 3.143, -9.907], [-4.391, 4.579, -9.803], [-6.604, 3.118, -9.581], [-2.164, 1.597, -7.672], [-0.031, 6.145, -7.64], [-4.305, 6.158, -7.638], [-6.537, 1.462, -7.553], [-4.358, 4.62, -5.448], [-6.537, 3.076, -5.448], [0.0, 4.62, -5.448], [-2.179, 3.076, -5.448], [-4.358, 0.0, -3.269], [-6.537, 1.532, -3.269], [0.0, 0.0, -3.269], [-2.179, 1.532, -3.269], [-4.358, 4.62, -1.09], [-6.537, 3.076, -1.09], [0.0, 4.62, -1.09], [-2.179, 3.076, -1.09], [-4.358, 0.0, 1.09], [-6.537, 1.532, 1.09], [0.0, 0.0, 1.09], [-2.179, 1.532, 1.09], [-4.358, 4.62, 3.269], [-6.537, 3.076, 3.269], [0.0, 4.62, 3.269], [-2.179, 3.076, 3.269], [-4.358, 0.0, 5.448], [-6.537, 1.532, 5.448], [0.0, 0.0, 5.448], [-2.179, 1.532, 5.448], [-6.535, 3.096, 7.601], [-4.34, 4.619, 7.636], [-0.017, 4.609, 7.64], [-2.182, 3.058, 7.632], [-6.539, 1.467, 9.71], [-4.311, 6.162, 9.823], [-0.028, 6.145, 9.826], [-2.165, 1.591, 9.862], [-6.603, 3.108, 11.751], [-4.398, 4.575, 11.983], [-2.121, 3.145, 12.095], [-8.657, 4.754, 12.116], [-1.98, 1.105, 14.029], [-6.842, 1.806, 14.125], [-5.114, 5.434, 14.406], [-7.668, 5.373, 14.872], [-1.526, 3.849, 15.042], [-4.397, 1.752, 15.18], [-0.1, 1.581, 16.169], [-3.063, 5.752, 16.199], [-5.943, 3.637, 16.216], [-5.923, 0.532, 17.082], [-2.997, 2.611, 17.169], [-0.074, 4.686, 17.195], [-1.503, 0.481, 17.969], [-7.306, 2.514, 17.978], [-4.39, 4.567, 17.98], [-3.816, 0.65, 18.563], [-6.685, 4.754, 18.568], [-0.884, 2.699, 18.578], [-2.289, 4.679, 19.454], [-8.098, 0.567, 19.449], [-5.197, 2.618, 19.45], [-2.295, 1.598, 20.42], [-8.097, 3.653, 20.424], [-5.197, 5.702, 20.428], [-0.891, 5.783, 21.301], [-6.703, 1.678, 21.299], [-3.797, 3.73, 21.3], [-4.404, 1.511, 21.895], [-1.497, 3.56, 21.891], [-7.309, 5.611, 21.896], [-3.005, 5.688, 22.77], [-0.098, 1.588, 22.771], [-5.91, 3.636, 22.771], [-3.003, 2.612, 23.739], [-0.1, 4.662, 23.74], [-5.909, 0.561, 23.74], [-1.497, 0.487, 24.616], [-7.307, 2.536, 24.621], [-4.402, 4.587, 24.616], [-3.796, 0.655, 25.212], [-0.89, 2.707, 25.213], [-6.701, 4.759, 25.211], [-2.288, 4.682, 26.084], [-8.105, 0.576, 26.093], [-5.19, 2.631, 26.087], [-2.289, 1.594, 27.061], [-8.098, 3.655, 27.059], [-5.191, 5.696, 27.063]]}, "structure_relaxed_in_r2scan": {"lattice_angstrom": [[0.0, 6.152, 0.0], [-8.716, 0.0, 0.0], [2.9, -1.037, 44.309]], "species": ["Si", "Si", "Si", "Si", "Si", "Si", "Ti", "Ti", "Ti", "Ti", "Ti", "Ti", "Ga", "Sb", "Ga", "Ga", "Sb", "Sb", "Sb", "Al", "Sb", "Al", "Sb", "Ga", "Ga", "Sb", "Sb", "Al", "Sb", "Al", "Ga", "Sb", "Ga", "Sb", "Sb", "Al", "Sb", "Al", "Ga", "Sb", "Ga", "Sb", "Sb", "Al", "Sb", "Al", "Ga", "Sb", "Ga", "Sb", "Al", "Sb", "Sb", "Al", "Sb", "Ga", "Ga", "Sb", "Al", "Sb", "Al", "Sb", "Sb", "Sb", "Ga", "Ga", "Sb", "Ga", "Ti", "Ti", "Ti", "Ti", "Ti", "Ti", "Si", "Si", "Si", "Si", "Si", "Si", "Ti", "Ti", "Ti", "Ti", "Ti", "Ti", "Si", "Si", "Si", "Si", "Si", "Si", "Ti", "Ti", "Ti", "Ti", "Ti", "Ti", "Si", "Si", "Si", "Si", "Si", "Si", "Ti", "Ti", "Ti", "Ti", "Ti", "Ti"], "cartesian_positions_angstrom": [[-0.872, 2.712, -16.441], [-6.67, 4.767, -16.425], [-3.805, 0.675, -16.421], [-7.308, 2.544, -15.832], [-4.39, 4.605, -15.84], [-1.504, 0.506, -15.81], [-0.078, 4.707, -15.057], [-3.001, 2.66, -15.048], [-5.915, 0.571, -14.956], [-5.898, 3.643, -14.084], [-3.037, 5.757, -14.03], [-0.086, 1.61, -14.006], [-4.361, 1.764, -12.992], [-1.496, 3.876, -12.88], [-7.61, 5.366, -12.726], [-5.055, 5.372, -12.237], [-6.823, 1.849, -11.994], [-1.966, 1.134, -11.825], [-8.695, 4.748, -9.926], [-2.133, 3.115, -9.855], [-4.411, 4.567, -9.77], [-6.624, 3.108, -9.595], [-2.178, 1.561, -7.645], [-0.036, 6.136, -7.634], [-4.331, 6.154, -7.629], [-6.556, 1.459, -7.558], [-4.358, 4.62, -5.448], [-6.537, 3.076, -5.448], [0.0, 4.62, -5.448], [-2.179, 3.076, -5.448], [-4.358, 0.0, -3.269], [-6.537, 1.532, -3.269], [0.0, 0.0, -3.269], [-2.179, 1.532, -3.269], [-4.358, 4.62, -1.09], [-6.537, 3.076, -1.09], [0.0, 4.62, -1.09], [-2.179, 3.076, -1.09], [-4.358, 0.0, 1.09], [-6.537, 1.532, 1.09], [0.0, 0.0, 1.09], [-2.179, 1.532, 1.09], [-4.358, 4.62, 3.269], [-6.537, 3.076, 3.269], [0.0, 4.62, 3.269], [-2.179, 3.076, 3.269], [-4.358, 0.0, 5.448], [-6.537, 1.532, 5.448], [0.0, 0.0, 5.448], [-2.179, 1.532, 5.448], [-6.54, 3.088, 7.612], [-4.353, 4.625, 7.63], [-0.018, 4.61, 7.627], [-2.187, 3.066, 7.625], [-6.563, 1.463, 9.726], [-4.34, 6.154, 9.814], [-0.04, 6.132, 9.813], [-2.184, 1.559, 9.829], [-6.631, 3.099, 11.774], [-4.42, 4.563, 11.954], [-2.137, 3.115, 12.037], [-8.698, 4.746, 12.109], [-1.975, 1.138, 14.016], [-6.83, 1.842, 14.178], [-5.06, 5.361, 14.424], [-7.614, 5.357, 14.914], [-1.499, 3.873, 15.067], [-4.372, 1.75, 15.18], [-0.089, 1.604, 16.195], [-3.043, 5.748, 16.22], [-5.904, 3.634, 16.273], [-5.923, 0.56, 17.146], [-3.006, 2.652, 17.229], [-0.083, 4.7, 17.247], [-1.509, 0.498, 17.999], [-7.313, 2.536, 18.022], [-4.396, 4.594, 18.031], [-3.812, 0.666, 18.609], [-6.677, 4.758, 18.617], [-0.879, 2.704, 18.628], [-2.282, 4.686, 19.469], [-8.099, 0.566, 19.457], [-5.194, 2.626, 19.467], [-2.292, 1.602, 20.466], [-8.096, 3.656, 20.473], [-5.189, 5.706, 20.476], [-0.885, 5.784, 21.313], [-6.7, 1.676, 21.308], [-3.79, 3.732, 21.312], [-4.41, 1.522, 21.909], [-1.501, 3.57, 21.905], [-7.314, 5.62, 21.91], [-3.008, 5.703, 22.745], [-0.103, 1.599, 22.749], [-5.911, 3.649, 22.742], [-3.006, 2.624, 23.757], [-0.102, 4.675, 23.757], [-5.913, 0.574, 23.752], [-1.504, 0.495, 24.592], [-7.312, 2.544, 24.595], [-4.409, 4.594, 24.591], [-3.794, 0.65, 25.192], [-0.885, 2.706, 25.189], [-6.696, 4.758, 25.187], [-2.284, 4.679, 26.024], [-8.102, 0.576, 26.033], [-5.19, 2.63, 26.027], [-2.289, 1.599, 27.035], [-8.093, 3.659, 27.03], [-5.192, 5.69, 27.042]]}}, {"contact_face": "(011)", "contact_strains_percent": [0.5, -0.3], "area_angstrom2": 80.4, "formula": "Al19Ga22Sb41Si32Ti40", "electron_barrier_eV": 0.45, "hole_barrier_eV": 0.4, "interface_energy_J_per_m2": 1.03, "k_mesh": [4, 2, 1], "largest_force_eV_per_angstrom": 0.107, "relaxation_settled": true, "thickest_mixed_layer_angstrom": 0.0, "contact_atoms": 72, "contact_atoms_over_3.6_angstrom_from_the_semiconductors": 48, "structure_from_the_learned_potential": {"lattice_angstrom": [[0.0, 6.152, 0.0], [-13.075, 0.0, 0.0], [5.444, -1.786, 42.443]], "species": ["Ti", "Ti", "Ti", "Ti", "Si", "Si", "Si", "Si", "Si", "Si", "Si", "Si", "Ti", "Ti", "Ti", "Ti", "Ti", "Ti", "Ti", "Ti", "Ga", "Sb", "Ga", "Sb", "Ga", "Ga", "Sb", "Sb", "Sb", "Al", "Sb", "Al", "Al", "Sb", "Ga", "Sb", "Sb", "Sb", "Ga", "Ga", "Sb", "Al", "Sb", "Al", "Sb", "Al", "Ga", "Sb", "Ga", "Sb", "Ga", "Sb", "Sb", "Al", "Sb", "Al", "Sb", "Al", "Ga", "Sb", "Ga", "Sb", "Ga", "Sb", "Sb", "Al", "Sb", "Al", "Sb", "Al", "Ga", "Sb", "Ga", "Sb", "Ga", "Sb", "Al", "Sb", "Sb", "Sb", "Al", "Al", "Ga", "Sb", "Ga", "Sb", "Ga", "Sb", "Sb", "Al", "Al", "Sb", "Al", "Sb", "Ga", "Sb", "Sb", "Al", "Sb", "Sb", "Ga", "Ga", "Ti", "Ti", "Ti", "Ti", "Ti", "Ti", "Ti", "Ti", "Si", "Si", "Si", "Si", "Si", "Si", "Si", "Si", "Ti", "Ti", "Ti", "Ti", "Ti", "Ti", "Ti", "Ti", "Si", "Si", "Si", "Si", "Si", "Si", "Si", "Si", "Ti", "Ti", "Ti", "Ti", "Ti", "Ti", "Ti", "Ti", "Si", "Si", "Si", "Si", "Si", "Si", "Si", "Si", "Ti", "Ti", "Ti", "Ti"], "cartesian_positions_angstrom": [[-4.81, 1.571, -16.828], [-3.862, 4.663, -16.816], [-10.45, 4.658, -16.792], [-11.399, 1.581, -16.785], [-6.273, 3.546, -16.076], [-8.961, 0.466, -16.066], [-2.384, 0.483, -15.994], [-12.884, 3.573, -15.965], [-9.521, 2.674, -15.426], [-2.933, 2.717, -15.411], [-5.717, 5.752, -15.392], [-12.339, 5.798, -15.322], [-7.096, 1.58, -14.728], [-8.101, 4.655, -14.723], [-0.606, 1.635, -14.492], [-1.635, 4.704, -14.469], [-4.776, 3.639, -14.058], [-11.271, 3.761, -14.026], [-10.436, 0.573, -14.009], [-3.925, 0.72, -14.008], [-6.288, 5.464, -12.9], [-8.833, 2.559, -12.82], [-12.779, 5.485, -12.642], [-2.323, 2.561, -12.439], [-9.035, 5.33, -12.283], [-3.473, 5.2, -12.141], [-5.784, 1.847, -12.135], [-12.082, 1.915, -12.096], [-0.038, 4.825, -9.854], [-6.44, 3.068, -9.796], [-8.759, 4.454, -9.782], [-2.096, 3.153, -9.768], [-11.127, 3.094, -9.768], [-4.282, 4.631, -9.658], [-8.733, 6.125, -7.667], [-6.543, 1.516, -7.637], [-10.908, 1.52, -7.632], [-2.133, 1.558, -7.633], [-0.002, 6.164, -7.598], [-4.319, 0.078, -7.566], [-8.716, 4.62, -5.448], [-10.896, 3.076, -5.448], [-4.358, 4.62, -5.448], [-6.537, 3.076, -5.448], [0.0, 4.62, -5.448], [-2.179, 3.076, -5.448], [-8.716, 0.0, -3.269], [-10.896, 1.532, -3.269], [-4.358, 0.0, -3.269], [-6.537, 1.532, -3.269], [0.0, 0.0, -3.269], [-2.179, 1.532, -3.269], [-8.716, 4.62, -1.09], [-10.896, 3.076, -1.09], [-4.358, 4.62, -1.09], [-6.537, 3.076, -1.09], [0.0, 4.62, -1.09], [-2.179, 3.076, -1.09], [-8.716, 0.0, 1.09], [-10.896, 1.532, 1.09], [-4.358, 0.0, 1.09], [-6.537, 1.532, 1.09], [0.0, 0.0, 1.09], [-2.179, 1.532, 1.09], [-8.716, 4.62, 3.269], [-10.896, 3.076, 3.269], [-4.358, 4.62, 3.269], [-6.537, 3.076, 3.269], [0.0, 4.62, 3.269], [-2.179, 3.076, 3.269], [-8.716, 0.0, 5.448], [-10.896, 1.532, 5.448], [-4.358, 0.0, 5.448], [-6.537, 1.532, 5.448], [0.0, 0.0, 5.448], [-2.179, 1.532, 5.448], [-6.536, 3.114, 7.583], [-8.74, 4.603, 7.607], [-4.339, 4.597, 7.61], [-13.074, 4.618, 7.65], [-2.166, 3.051, 7.642], [-10.918, 3.049, 7.652], [-8.649, 0.062, 9.713], [-6.501, 1.567, 9.737], [-4.405, 6.128, 9.778], [-2.215, 1.468, 9.809], [-0.009, 6.13, 9.866], [-10.878, 1.507, 9.856], [-8.564, 4.683, 11.849], [-2.418, 3.099, 11.888], [-10.788, 3.204, 11.923], [-0.082, 4.461, 11.972], [-6.498, 3.0, 11.967], [-4.473, 4.732, 12.024], [-7.759, 5.36, 14.322], [-3.308, 2.147, 14.32], [-10.159, 2.326, 14.388], [-0.414, 5.263, 14.47], [-6.704, 1.814, 14.493], [-0.104, 1.8, 14.846], [-4.015, 4.865, 14.87], [-10.685, 4.915, 15.155], [-8.286, 3.625, 16.204], [-2.493, 0.417, 16.242], [-9.144, 0.62, 16.251], [-1.735, 3.664, 16.26], [-5.981, 5.739, 16.652], [-4.987, 2.626, 16.677], [-11.496, 2.694, 16.928], [-12.477, 5.771, 16.932], [-3.641, 4.603, 17.552], [-7.298, 1.576, 17.582], [-10.097, 4.67, 17.61], [-0.808, 1.59, 17.644], [-4.158, 0.698, 18.16], [-6.74, 3.798, 18.186], [-10.638, 0.734, 18.273], [-0.25, 3.798, 18.287], [-2.68, 2.679, 19.007], [-8.219, 5.764, 19.008], [-1.745, 5.749, 19.02], [-9.168, 2.7, 19.021], [-11.504, 4.796, 19.783], [-4.984, 4.794, 19.744], [-12.461, 1.713, 19.781], [-5.92, 1.716, 19.745], [-3.544, 0.617, 20.521], [-10.025, 0.61, 20.564], [-0.867, 3.678, 20.574], [-7.366, 3.693, 20.53], [-10.625, 2.835, 21.174], [-4.111, 2.842, 21.161], [-0.274, 5.91, 21.167], [-6.794, 5.916, 21.165], [-2.68, 4.823, 21.972], [-9.182, 4.803, 21.978], [-1.721, 1.725, 21.976], [-8.218, 1.742, 21.983], [-11.494, 0.736, 22.67], [-4.978, 0.76, 22.671], [-12.455, 3.829, 22.675], [-5.944, 3.819, 22.675], [-3.547, 2.733, 23.482], [-10.056, 2.721, 23.486], [-0.83, 5.8, 23.475], [-7.364, 5.801, 23.488], [-10.629, 4.946, 24.11], [-4.141, 4.96, 24.091], [-0.231, 1.875, 24.074], [-6.795, 1.871, 24.131], [-2.658, 0.77, 24.875], [-9.18, 0.766, 24.891], [-1.698, 3.841, 24.872], [-8.241, 3.846, 24.909]]}, "structure_relaxed_in_r2scan": {"lattice_angstrom": [[0.0, 6.152, 0.0], [-13.075, 0.0, 0.0], [5.452, -1.785, 42.424]], "species": ["Ti", "Ti", "Ti", "Ti", "Si", "Si", "Si", "Si", "Si", "Si", "Si", "Si", "Ti", "Ti", "Ti", "Ti", "Ti", "Ti", "Ti", "Ti", "Ga", "Sb", "Ga", "Sb", "Ga", "Ga", "Sb", "Sb", "Sb", "Al", "Sb", "Al", "Al", "Sb", "Ga", "Sb", "Sb", "Sb", "Ga", "Ga", "Sb", "Al", "Sb", "Al", "Sb", "Al", "Ga", "Sb", "Ga", "Sb", "Ga", "Sb", "Sb", "Al", "Sb", "Al", "Sb", "Al", "Ga", "Sb", "Ga", "Sb", "Ga", "Sb", "Sb", "Al", "Sb", "Al", "Sb", "Al", "Ga", "Sb", "Ga", "Sb", "Ga", "Sb", "Al", "Sb", "Sb", "Sb", "Al", "Al", "Ga", "Sb", "Ga", "Sb", "Ga", "Sb", "Sb", "Al", "Al", "Sb", "Al", "Sb", "Ga", "Sb", "Sb", "Al", "Sb", "Sb", "Ga", "Ga", "Ti", "Ti", "Ti", "Ti", "Ti", "Ti", "Ti", "Ti", "Si", "Si", "Si", "Si", "Si", "Si", "Si", "Si", "Ti", "Ti", "Ti", "Ti", "Ti", "Ti", "Ti", "Ti", "Si", "Si", "Si", "Si", "Si", "Si", "Si", "Si", "Ti", "Ti", "Ti", "Ti", "Ti", "Ti", "Ti", "Ti", "Si", "Si", "Si", "Si", "Si", "Si", "Si", "Si", "Ti", "Ti", "Ti", "Ti"], "cartesian_positions_angstrom": [[-4.844, 1.564, -16.798], [-3.861, 4.662, -16.784], [-10.448, 4.65, -16.778], [-11.423, 1.573, -16.776], [-6.28, 3.541, -16.06], [-8.98, 0.46, -16.061], [-2.403, 0.481, -15.971], [-12.881, 3.562, -15.937], [-9.532, 2.661, -15.405], [-2.932, 2.72, -15.39], [-5.736, 5.74, -15.341], [-12.347, 5.787, -15.302], [-7.116, 1.573, -14.729], [-8.121, 4.647, -14.717], [-0.61, 1.634, -14.441], [-1.642, 4.718, -14.429], [-4.786, 3.62, -14.052], [-11.255, 3.776, -14.006], [-10.431, 0.566, -14.015], [-3.921, 0.738, -13.989], [-6.274, 5.408, -12.835], [-8.826, 2.493, -12.733], [-12.801, 5.494, -12.575], [-2.366, 2.557, -12.446], [-8.992, 5.325, -12.307], [-3.436, 5.172, -12.174], [-5.835, 1.814, -12.153], [-12.079, 1.904, -12.09], [-0.03, 4.828, -9.846], [-6.432, 3.085, -9.812], [-8.762, 4.485, -9.798], [-2.092, 3.139, -9.772], [-11.121, 3.099, -9.764], [-4.265, 4.645, -9.687], [-8.721, 6.131, -7.662], [-6.535, 1.521, -7.647], [-10.902, 1.517, -7.63], [-2.129, 1.554, -7.631], [0.004, 6.165, -7.588], [-4.316, 0.067, -7.578], [-8.716, 4.62, -5.448], [-10.896, 3.076, -5.448], [-4.358, 4.62, -5.448], [-6.537, 3.076, -5.448], [0.0, 4.62, -5.448], [-2.179, 3.076, -5.448], [-8.716, 0.0, -3.269], [-10.896, 1.532, -3.269], [-4.358, 0.0, -3.269], [-6.537, 1.532, -3.269], [0.0, 0.0, -3.269], [-2.179, 1.532, -3.269], [-8.716, 4.62, -1.09], [-10.896, 3.076, -1.09], [-4.358, 4.62, -1.09], [-6.537, 3.076, -1.09], [0.0, 4.62, -1.09], [-2.179, 3.076, -1.09], [-8.716, 0.0, 1.09], [-10.896, 1.532, 1.09], [-4.358, 0.0, 1.09], [-6.537, 1.532, 1.09], [0.0, 0.0, 1.09], [-2.179, 1.532, 1.09], [-8.716, 4.62, 3.269], [-10.896, 3.076, 3.269], [-4.358, 4.62, 3.269], [-6.537, 3.076, 3.269], [0.0, 4.62, 3.269], [-2.179, 3.076, 3.269], [-8.716, 0.0, 5.448], [-10.896, 1.532, 5.448], [-4.358, 0.0, 5.448], [-6.537, 1.532, 5.448], [0.0, 0.0, 5.448], [-2.179, 1.532, 5.448], [-6.536, 3.109, 7.592], [-8.735, 4.613, 7.611], [-4.341, 4.597, 7.6], [-13.07, 4.63, 7.661], [-2.162, 3.055, 7.649], [-10.911, 3.054, 7.66], [-8.645, 0.049, 9.734], [-6.496, 1.554, 9.737], [-4.391, 6.128, 9.757], [-2.21, 1.472, 9.822], [-0.002, 6.145, 9.878], [-10.866, 1.517, 9.876], [-8.555, 4.698, 11.898], [-2.432, 3.095, 11.907], [-10.786, 3.207, 11.953], [-0.093, 4.458, 11.975], [-6.494, 3.006, 11.95], [-4.477, 4.75, 12.019], [-7.672, 5.406, 14.357], [-3.377, 2.146, 14.312], [-10.189, 2.318, 14.422], [-0.341, 5.198, 14.51], [-6.697, 1.84, 14.484], [-0.144, 1.775, 14.814], [-3.987, 4.894, 14.796], [-10.648, 4.936, 15.111], [-8.257, 3.632, 16.188], [-2.471, 0.4, 16.231], [-9.142, 0.608, 16.261], [-1.754, 3.641, 16.247], [-5.98, 5.747, 16.629], [-4.975, 2.635, 16.648], [-11.512, 2.701, 16.9], [-12.467, 5.769, 16.952], [-3.637, 4.611, 17.54], [-7.298, 1.583, 17.559], [-10.093, 4.668, 17.583], [-0.803, 1.59, 17.621], [-4.145, 0.706, 18.142], [-6.754, 3.809, 18.175], [-10.632, 0.744, 18.264], [-0.273, 3.799, 18.266], [-2.696, 2.683, 18.993], [-8.209, 5.778, 18.994], [-1.733, 5.759, 19.01], [-9.189, 2.71, 19.01], [-11.504, 4.79, 19.756], [-4.966, 4.786, 19.726], [-12.472, 1.71, 19.76], [-5.934, 1.709, 19.728], [-3.549, 0.617, 20.51], [-10.038, 0.609, 20.55], [-0.864, 3.678, 20.556], [-7.365, 3.69, 20.517], [-10.627, 2.841, 21.167], [-4.114, 2.842, 21.16], [-0.271, 5.909, 21.167], [-6.795, 5.911, 21.157], [-2.694, 4.826, 21.956], [-9.199, 4.813, 21.973], [-1.712, 1.732, 21.964], [-8.212, 1.743, 21.968], [-11.484, 0.74, 22.676], [-4.974, 0.758, 22.662], [-12.472, 3.826, 22.67], [-5.962, 3.817, 22.678], [-3.547, 2.732, 23.475], [-10.058, 2.728, 23.476], [-0.831, 5.796, 23.468], [-7.37, 5.802, 23.475], [-10.632, 4.949, 24.114], [-4.137, 4.959, 24.081], [-0.238, 1.874, 24.082], [-6.806, 1.869, 24.13], [-2.669, 0.775, 24.881], [-9.196, 0.78, 24.892], [-1.693, 3.844, 24.881], [-8.229, 3.858, 24.915]]}}], "notes_on_the_results": {"notes": ["the search could add or remove atoms at the chemical potentials given, as if from a reservoir, and the interface energy includes what that gained; had the two crystals been their only source, with pure elements left over or the alloy's proportions shifted, the same cells would give 1.66 J/m², or less if those elements reacted in turn"]}, "run_times": ["structure search with the learned potential PET-MAD, 2 runs (110 to 154 atoms): 390 to 881 s each on 16 vCPUs (AMD EPYC, Intel Xeon).", "r²SCAN relaxation in our DFT code, 2 runs (110 to 154 atoms): 102 to 178 s each on 16 vCPUs (Intel Xeon).", "r²SCAN single point in our DFT code (110 atoms): 698 s on 16 vCPUs (Intel Xeon).", "r²SCAN single point in our DFT code (154 atoms): 154 s on 16 vCPUs (Intel Xeon)."]}